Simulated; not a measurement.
{"formula": "C5H4N4O", "space_group": "C2/c", "property": "effective masses", "method": {"name": "r²SCAN+rVV10 without spin–orbit coupling or phonons, as the bare bands' conductivity masses, averaged over each edge's carriers at 300 K", "program": "The DFT code and BoltzTraP2 26.3.1"}, "notes": ["A carrier's mass is the harmonic mean over directions.", "The distance to the next band is the least at one k-point, among the states within 0.1 eV of the edge.", "Coordinates of k are in the reciprocal axes of the conventional cell.", "The remaining notes are on the crystal's structure and ground state.", "In a crystal of molecules, the gap in r²SCAN+rVV10 was typically 35 to 45% narrower than by G₀W₀ in our tests."], "caution": "Some of these results are doubtful; see the notes after them.", "structure": {"cell": {"a": 21.619, "b": 3.861, "c": 14.089, "beta": 114.12}, "sites": [["C", "8f", 0.104, 0.2247, 0.3297], ["C", "8f", 0.1122, 0.355, 0.1803], ["C", "8f", 0.1633, 0.4045, 0.3911], ["C", "8f", 0.173, 0.464, 0.7346], ["C", "8f", 0.1999, 0.4329, 0.8418], ["H", "8f", 0.0129, 0.0015, 0.6615], ["H", "8f", 0.0916, 0.3357, 0.0964], ["H", "8f", 0.1976, 0.3452, 0.6895], ["H", "8f", 0.2461, 0.2898, 0.8852], ["O", "8f", 0.0321, 0.1348, 0.8837], ["N", "8f", 0.0769, 0.1977, 0.2264], ["N", "8f", 0.0827, 0.0912, 0.4], ["N", "8f", 0.1245, 0.1808, 0.4968], ["N", "8f", 0.1735, 0.371, 0.4931]], "relaxed_in": "r²SCAN+rVV10", "starting_structure": "a measured one from the Crystallography Open Database"}, "values": {"electron_mass_mₑ": 2.5, "electron_masses_by_direction_mₑ": {"along c": 1.2, "along b": 3.2, "normal to the bc plane": 9.4}, "electron_density_of_states_mass_mₑ": 3.0, "effective_density_of_conduction_states_at_300_K_per_cm3": 1.3e+20, "conduction_bottom_at": "Γ", "distance_to_the_next_conduction_band_eV": 0.01, "hole_mass_mₑ": 7.2, "hole_masses_by_direction_mₑ": {"along b": 3.2, "at 17° from c": 16, "at 17° from the normal to the bc plane": 22}, "hole_density_of_states_mass_mₑ": 6.7, "effective_density_of_valence_states_at_300_K_per_cm3": 4.3e+20, "valence_top_at": "zone-boundary point k = (0.5, 0.5, 0)", "distance_to_the_next_valence_band_eV": 0.0}, "ground_state": {"method": "r²SCAN+rVV10", "program": "dft", "energy_above_hull_meV_per_atom": 406, "magnetic_order": "none"}, "notes_on_the_results": {"notes": ["The remaining notes are on the crystal's structure and ground state.", "Another structure of this formula, a measured one (COD 2214388) in space group P2_1/c, made of separate C₅H₄ON₄ molecules whose atoms are bonded differently, lies 272 meV per atom below the crystal."], "on_the_method": {"known_error": "We have no test on crystals of molecules or on bands as narrow as its holes', whose masses depend strongly on the functional, and whose real carriers often hop as small polarons."}}, "run_times": {"this_property": ["r²SCAN+rVV10 single point with band energies, 6 runs (56 atoms, 24 k-points): from 19 s (bands at 34 k-points) to 63 s (bands at 320 k-points) on 16 vCPUs, summing to 4.3 min.", "BoltzTraP2, band interpolation and Boltzmann transport (56 atoms, 9 bands, 570 irreducible k-points): 22 s on 4 vCPUs (AMD EPYC).", "Together these used 70 vCPU-minutes."]}}